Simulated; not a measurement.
{"formula": "Cu12Sb4S13", "space_group": "I-43m", "property": "relaxed structure and ground state", "method": {"name": "PBE+D3", "program": "dft", "in_general": "The crystal is relaxed with density functional theory in a plane-wave PAW code, using PBE+D3, with spin. That is PBE, a GGA functional, with the D3(BJ) correction for dispersion forces. DFT starts from a learned potential's guess (PET-MAD or PET-OMat) where that lies near the starting structure, and from the starting structure too where the guess goes far. A few collinear magnetic orders are tried wherever a moment survives, and the relaxation keeps the starting symmetry unless such an order lowers it. All this is at 0 K, for perfectly ordered crystals, without zero-point energy, spin–orbit coupling or a Hubbard U."}, "values": {"volume_Å3_per_atom": 18.32, "density_g_per_cm3": 5.21, "formation_energy_eV_per_atom": -0.223, "band_gap_eV": 0.0, "magnetic_order": "none"}, "structure": {"cell": {"a": 10.205}, "sites": [["Cu", "12d", 0.25, 0.5, 0], ["Cu", "12e", 0.2226, 0, 0], ["Sb", "8c", 0.2239, 0.2239, 0.2239], ["S", "2a", 0, 0, 0], ["S", "24g", 0.117, 0.117, 0.6348]], "relaxed_in": "PBE+D3", "starting_structure": "a measured one from the Crystallography Open Database", "before_relaxation": {"space_group": "I-43m", "cell": {"a": 10.329}, "sites": [["Cu", "12d", 0.25, 0.5, 0], ["Cu", "12e", 0.2178, 0, 0], ["Sb", "8c", 0.2313, 0.2313, 0.2313], ["S", "2a", 0, 0, 0], ["S", "24g", 0.116, 0.116, 0.6369]]}}, "measured": ["Measured at 295 K: a = 10.329 Å (Pfitzner et al., Acta Crystallographica B, 1997; COD 2101864). The relaxed volume is 3.6% smaller. In the measured cell, the relaxed fractional coordinates put every atom within 0.14 Å of its measured place."], "notes_on_the_results": {"notes": ["Relaxed Cu₁₂Sb₄S₁₃: space group I-43m, 29 atoms in the primitive cell, 18.32 Å³ per atom, 5.21 g/cm³", "Neighbours: Cu1 has 4 S at 2.27 Å [CuS₄ tetrahedron]. Cu2 has 3 S (2 at 2.23 and 1 at 2.27 Å) [distorted CuS₃ trigonal plane]. Sb has 3 S at 2.47 Å [SbS₃ trigonal pyramid]. S1 has 6 Cu at 2.27 Å. S2 has 3 Cu (1 at 2.23 and 2 at 2.27 Å) and 1 Sb at 2.47 Å. The shortest Cu–Cu distance is 3.21 Å and Cu–Sb 3.23 Å.", "Formation energy: −0.223 eV per atom, from fcc Cu (space group Fm-3m), rhombohedral Sb (space group R-3m) and orthorhombic S₈ (space group Fddd).", "Magnetism: no moments. No lower state came from starting with parallel or opposed spins.", "Band gap (PBE+D3): none, so it is a metal. Its Fermi level lies about 0.1 eV below a gap of about 1.0 eV, with 2 holes between them for every 29 atoms. The density of states at the Fermi level, averaged over about 0.1 eV, is 0.83 per eV per atom."]}, "run_times": {"this_calculation": ["PBE+D3 single point, 7 runs (29 atoms): from 50 s (6×6×6 k-mesh) to 5.3 min (4×4×4 k-mesh, spin-polarised, light settings) on 4 vCPUs (Intel Xeon), summing to 16 min.", "PBE+D3 single point, 4 runs (spin-polarised, light settings): from 47 s (58 atoms, 32 k-points) to 98 s (29 atoms, 4×4×4 k-mesh) on 16 vCPUs, summing to 4.9 min.", "PBE+D3 relaxation (29 atoms, 5×5×5 k-mesh, 6 steps): 55 s on 16 vCPUs (AMD EPYC).", "PBE+D3 single point with band energies (29 atoms, 5×5×5 k-mesh, bands at 29 k-points): 42 s on 16 vCPUs (Intel Xeon).", "s-dftd3, D3 dispersion energies at several volumes (29 atoms): 1 s on 4 vCPUs (Intel Xeon).", "Together these used 2.8 vCPU-hours."]}}